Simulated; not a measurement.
{"formula": "Fe(SeO3)2", "space_group": "P2_1/c", "property": "refractive index and optical absorption", "method": {"name": "r²SCAN+U by independent particles, moved to HSE06's gap, without excitons, local fields, phonons or spin–orbit coupling", "program": "dft", "known_error": "We have no test on magnets, and in our tests on 54 other crystals with direct gaps over 1.2 eV, it missed the refractive index measured below the gap by 3% on average."}, "notes": ["HSE06 can hold up moments and open a false gap in a compound that is really a metal, as many with one d electron or a mixed valence are.", "The onsets share the error of HSE06's gap. In our tests on 44 magnetic insulators of 3d metals, HSE06 missed the measured gap, mostly an edge of absorption, by 0.7 eV on average, and was usually too wide.", "Coordinates of k are in the reciprocal axes of the conventional cell.", "The remaining notes are on the crystal's structure and ground state.", "In our tests on oxides, the gap in r²SCAN with a U missed measured ones by 0.5 eV on average, and was about as often too wide as too narrow.", "r²SCAN+U can choose the wrong magnetic order, or give one to a crystal that really has none."], "caution": "Some of these results are doubtful; see the notes after them.", "structure": {"cell": {"a": 5.129, "b": 6.736, "c": 9.28, "beta": 123.83}, "sites": [["Fe", "2a", 0, 0, 0], ["Se", "4e", 0.3167, 0.1722, 0.8079], ["O", "4e", 0.2083, 0.0903, 0.249], ["O", "4e", 0.2821, 0.7156, 0.5789], ["O", "4e", 0.2879, 0.1639, 0.9853]], "relaxed_in": "r²SCAN+U (U = 2.5 eV on Fe)", "starting_structure": "a guess, made by putting other elements into another crystal's structure, and relaxing or resizing it with learned potentials"}, "values": {"refractive_index_at_long_wavelengths": 2.51, "electronic_permittivity": 6.31, "refractive_index_at_589_nm": 2.3, "refractive_index_at_589_nm_by_polarisation": {"at 21° from c": 1.71, "along b": 2.24, "at 13° from a": 2.84}, "birefringence_at_long_wavelengths": 0.287, "birefringence_at_589_nm": 1.129, "abbe_number": null, "onset_of_direct_absorption_at_1_per_μm_eV": 1.38, "onset_above_band_gap_eV": 0.24, "onset_of_direct_absorption_at_10_per_μm_eV": 1.44, "direct_absorption_at_589_nm_per_μm": 16, "efficiency_of_an_ideal_solar_cell_0.5_μm_thick_by_direct_absorption_percent": 26.0}, "ground_state": {"method": "r²SCAN+U", "program": "dft", "energy_above_hull_meV_per_atom": 85, "magnetic_order": "ferromagnetic"}, "notes_on_the_results": {"notes": ["Every transition is moved up by 0.92 eV, which makes the least direct gap 1.38 eV, as in HSE06. The band gap in HSE06 is 1.14 eV, and without phonons nothing is absorbed between the two.", "The transition across r²SCAN+U's least direct gap, at a point near k = (0.5, 0.36, −1), is weak: its Kane energy 2|p|²/m is 0.09 eV, as a mean over polarisations. No transition at that point up to 3.0 eV higher has a mean Kane energy of 1 eV. But absorption is strong just above that gap, so the transition across the least direct gap doesn't describe the edge.", "The polarisations' onsets lie close together: their spread, from where one reaches 1 per μm to where all do, is 0.04 eV.", "Up to 8 eV, the mean ε₂, smoothed by 0.1 eV, has 5 peaks, of which the lowest in energy and the most prominent are 7.2 at 1.6 eV, 5.1 at 2.8 eV, 3.3 at 3.8 eV and 3.7 at 7.4 eV.", "Light of 589 nm lies above the direct gap, so the index there is the real part of a complex one, which we haven't tested and which can change fast with the wavelength. The mean index rises by 0.8549 from 656 to 486 nm, for an Abbe number of 1.5, which doesn't count, since the crystal absorbs at or near those wavelengths.", "Sunlight (AM1.5G) offers 42.8 mA/cm² above the band gap of 1.14 eV, of which a film 500 nm thick on a mirror, with no reflection at its front, absorbs 33.4 by direct transitions. With only the radiative loss of a perfect absorber with that gap, a film's efficiency would be 26.0%. That is as uncertain as the absorption near the edge.", "The shift exceeds the gap that it corrects, so the strength of the absorption near the edge is uncertain. Where that absorption is strong, the index is uncertain too, even at long wavelengths. In a magnet one shift for all transitions is crude, and those within an ion's own shell, which colour many such crystals, are missing.", "The remaining notes are on the crystal's structure and ground state.", "The gap depends on the magnetic order: on the k-points of the final runs in r²SCAN+U, an order with opposed spins at +3.5 meV per Fe has a gap about 0.4 eV wider than the given order's."]}, "run_times": {"this_property": ["HSE06 single point with band energies (18 atoms, 36 k-points, bands at 11 k-points, spin-polarised): 58 s on 16 vCPUs (AMD EPYC).", "r²SCAN+U single point with independent-particle optics (18 atoms, 192 k-points, 155 bands, k·p interpolation between the k-points, spin-polarised): 84 s on 16 vCPUs (AMD EPYC).", "r²SCAN+U single point with independent-particle optics (18 atoms, 192 k-points, 1 k-point for the optics, 32 empty bands, spin-polarised): 50 s on 16 vCPUs (AMD EPYC).", "Together these used 51 vCPU-minutes."]}}